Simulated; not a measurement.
{"property": "how strain changes a point defect's energies", "host": "fluorite-type NiSi2", "formula": "NiSi2", "defect": "Sb on a site of Ni", "symbol": "Sb_Ni", "method": "Plane-wave PAW DFT, in a supercell of 96 sites with 6×6×6 k-points, Methfessel–Paxton smearing of 0.2 eV and the defect's own symmetry, at 0 K and without vibrations, dispersion or spin–orbit coupling. It started on that site and was rattled and relaxed, and no other site was searched. PBEsol relaxed the atoms to 0.005 eV/Å without strain, and to 0.01 at each strain of the series. r²SCAN and RPBE each moved the atoms again, without strain. Each method has its own lattice and elastic constants, and its cutoff's middle is 390 eV in PBEsol, 570 eV in r²SCAN and 390 eV in RPBE. Each relaxed cell was searched for lower electronic states of that symmetry. A strained one starts from the unstrained structure and magnetic order, so another form may come lower under strain. Dipoles come from the stress less the perfect supercell's, averaged over the defect's own symmetry.", "known_error": "On about 4×4×4 k-points the main method (PBEsol, or RPBE in Fe, Co and Ni) missed 63 measured volumes of solutes and vacancies in elemental metals by just over 25% of their mean size on average, with every clear sign right, which narrowly fails a mark that was set beforehand. It was worst in iron and for both vacancies that were checked, whose contractions came out about twice the measured ones. No compound was checked. The series' departures from straight lines depend on the k-mesh, and are unsure.", "definitions": "Strain and stress are positive in tension. The conventional cell's a lies along x and its b in the plane of x and y, and tensors are listed as xx, yy, zz, yz, xz and xy. The elastic dipole is minus the formation energy's slope in the strain, with the atoms' chemical potentials fixed. The relaxation volume is that energy's slope in the pressure, where 1 Å³ is 6.24 meV/GPa. It's the crystal's change of volume at a fixed number of sites. An atom's listed neighbours are only its nearest, and may leave out bonds that are over about a tenth longer. Under biaxial strain the crystal is a film on the named plane with a free face, and under uniaxial stress a bar along the named direction with free sides, both by linear elasticity.", "notes": [], "host_crystal": {"space_group": "Fm-3m", "a_b_c_Å": {"PBEsol": [5.39, 5.39, 5.39], "r²SCAN": [5.386, 5.386, 5.386], "RPBE": [5.479, 5.479, 5.479]}, "volume_per_atom_Å3": {"PBEsol": 13.05, "r²SCAN": 13.02, "RPBE": 13.7}, "bulk_modulus_GPa": {"PBEsol": 160, "r²SCAN": 162, "RPBE": 138}, "elastic_constants_in_PBEsol_GPa": {"C11": 198, "C12": 141, "C44": 81}}, "structure_in_PBEsol": {"point_group_within_0.04_Å": "m-3m", "in_words": "One Sb has 8 Si at 2.63 Å, and lies on a site of Ni, which in the perfect crystal has 8 neighbours at a mean 2.33 Å.", "nearest_atoms_Å": ["Sb 0.00 0.00 0.00", "Si 1.52 1.52 1.52", "Si -1.52 1.52 -1.52", "Si -1.52 -1.52 1.52", "Si -1.52 -1.52 -1.52", "Si 1.52 1.52 -1.52", "Si 1.52 -1.52 1.52", "Si 1.52 -1.52 -1.52", "Si -1.52 1.52 1.52"]}, "Bader_charges_and_volumes_in_PBEsol": "Sb -0.05 e and 20.1 Å³; the perfect host's Ni -0.98 e and 13.4 Å³; the perfect host's Si +0.49 e and 12.9 Å³", "elastic_dipole_eV": {"PBEsol": [26.6, 26.6, 26.6, 0.0, 0.0, 0.0], "r²SCAN": [28.9, 28.9, 28.9, 0.0, 0.0, 0.0], "RPBE": [24.5, 24.5, 24.5, 0.0, 0.0, 0.0]}, "relaxation_volume_Å3": {"PBEsol": 26.6, "r²SCAN": 28.6, "RPBE": 28.5}, "slopes_of_the_formation_energy": {"meV_per_%_of_biaxial_strain": {"(0 0 1)": {"PBEsol": -153, "r²SCAN": -177, "RPBE": -142}}, "meV_per_%_of_strain_under_uniaxial_stress": {"[1 0 0]": {"PBEsol": -44, "r²SCAN": -52, "RPBE": -42}}}, "agreement_of_the_methods": "Each of the defect's volumes and slopes has 3 methods. Of the 3 that aren't close to zero, they agree on every sign, and their range is a median 20% of the largest size.", "series_in_PBEsol": {"hydrostatic_pressure": {"volume_change_%": [-1.5, 0.0, 1.5], "pressure_GPa": [2.49, 0.0, -2.32], "defect": {"change_in_formation_energy_meV": [406, 0, -393], "mean_distance_from_Sb_to_its_8_nearest_Si_Å": [2.61, 2.626, 2.643]}}, "biaxial_strain_on_(0 0 1)": {"strain_%": [-2.0, -1.0, 0.0, 1.0, 2.0], "stress_GPa": [-3.0, -1.44, 0.0, 1.37, 2.76], "volume_change_per_unit_strain": 0.57, "defect": {"change_in_formation_energy_meV": [483, 204, 0, -108, -154], "mean_distance_from_Sb_to_its_8_nearest_Si_Å": [2.614, 2.62, 2.626, 2.632, 2.638]}}, "uniaxial_stress_along_[1 0 0]": {"strain_%": [-1.0, 0.0, 1.0], "stress_GPa": [-0.8, 0.0, 0.81], "volume_change_per_unit_strain": 0.17, "defect": {"change_in_formation_energy_meV": [61, 0, -28], "mean_distance_from_Sb_to_its_8_nearest_Si_Å": [2.624, 2.626, 2.628]}}}, "run_times": ["PBEsol relaxation, in the DFT code (96 atoms): 35 s on 16 vCPUs (Intel Xeon 6975P-C).", "PBEsol relaxation and search for lower states of the perfect supercell, in the DFT code (96 atoms): 55 s on 16 vCPUs (AMD EPYC).", "PBEsol relaxation and search for lower states, in the DFT code (96 atoms): 120 s on 16 vCPUs (Intel Xeon 6975P-C).", "PBEsol relaxations and searches for lower states under strain of the perfect supercell, in the DFT code, 3 runs (96 atoms): 97 to 246 s each on 16 vCPUs (AMD EPYC).", "PBEsol relaxations and searches for lower states under strain, in the DFT code, 3 runs (96 atoms): 196 to 609 s each on 16 vCPUs (Intel Xeon 6975P-C).", "r²SCAN relaxation and search for lower states of the perfect supercell, in the DFT code (96 atoms): 91 s on 16 vCPUs (AMD EPYC).", "r²SCAN relaxation and search for lower states, in the DFT code (96 atoms): 265 s on 16 vCPUs (AMD EPYC 9755).", "RPBE relaxation and search for lower states of the perfect supercell, in the DFT code (96 atoms): 55 s on 16 vCPUs (AMD EPYC).", "RPBE relaxation and search for lower states, in the DFT code (96 atoms): 74 s on 16 vCPUs (AMD EPYC)."]}